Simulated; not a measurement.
{"formula": "V6Sn2C", "space_group": "P-62m", "property": "magnetic ground state among collinear orders", "method": {"name": "r²SCAN", "program": "dft", "known_error": "On metals of V to Ni other than oxides and halides in our tests, it told rightly whether a magnet has a net moment or is an antiferromagnet in 82 of 96, made strong magnets' net moments 14% too large on average, and gave moments to 13 of 22 that have no magnetic order. Its competing phases and elements may have used any of our builds. Put on one zero, their energies agreed within 0.13 meV per atom in nine of ten, but about one magnetic run in fifty ended in another state."}, "notes": ["The moments are spins alone, and a site's is that within a sphere whose radius is about 0.4 of its atom's shortest bond.", "A label such as V1 counts that element's sites, in the structure's order.", "The values with spin–orbit coupling rest on a further run, with no atom moved and the spins started along c. All the others leave it out.", "Plain r²SCAN's moments in the antiferromagnetic metals that we tested were about right where the measured ones are large, but 1 to 2 μB too high where those are about 2 μB or less. Plain r²SCAN also gives moments, small or large, to many metals that have no magnetic order."], "caution": "Some of these results are doubtful; see the notes after them.", "values": {"magnetic_order": "antiferromagnetic", "kind_of_order_is_decided_in_this_method": true, "net_moment_μB_per_formula_unit": 0.0, "site_moments_μB": {"V1": [0.87, -0.87, 0.8, -0.8], "V2": [1.09, -1.09]}, "with_spin_orbit": {"sizes_of_spin_moments_μB": {"V": {"from": 0.8, "to": 1.1}}}, "without_it_on_the_same_k_points": {"sizes_of_spin_moments_μB": {"V": {"from": 0.8, "to": 1.1}}}, "list_of_orders": [{"order": "the ground state's order (spins opposed in all of the V1–V2 pairs at 2.54 Å and 1/3 at 3.44 Å)", "energy_meV_per_magnetic_atom": -26}, {"order": "spins opposed in all of the V1–V2 pairs at 2.54 Å and all at 3.44 Å", "energy_meV_per_magnetic_atom": -21}, {"order": "no moments", "energy_meV_per_magnetic_atom": 0}]}, "structure": {"cell": {"a": 6.972, "c": 3.093}, "sites": [["V", "3f", 0.224, 0, 0], ["V", "3g", 0.6671, 0, 0.5], ["Sn", "2c", "1/3", "2/3", 0], ["C", "1b", 0, 0, 0.5]], "relaxed_in": "r²SCAN", "starting_structure": "a calculated one from the Alexandria database"}, "ground_state": {"method": "r²SCAN", "program": "dft", "energy_above_hull_meV_per_atom": 105}, "notes_on_the_results": {"notes": ["By their coarse meshes of k-points, the list's energies can be several meV off.", "Spins are opposed in all of the V1–V2 pairs at 2.57 Å and in none of the V1–V1 pairs at 2.71 Å.", "This is the lowest state found from 18 collinear starts. The list's distances and energies, per V, are from rougher runs with fewer k-points, on the structure relaxed from parallel spins. With the two compared states relaxed and with the full k-points, this state lies 32 meV per V below the state without moments."]}}